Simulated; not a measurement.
{"formula": "Ni2SiP", "space_group": "P2_1/c", "property": "Bader charges", "method": {"name": "r²SCAN, with Bader's analysis of the density", "program": "our DFT code", "known_error": "In our tests on over 100 crystals, our DFT code's and VASP's mean charges of an element differed by 0.01 e in the median, and by about 0.3 e at most, in perchlorates, where our DFT code's match a calculation with all the electrons."}, "notes": ["Sites are numbered by element in the order of the structure's list, and are given only where an element's atoms differ by 0.05 e or more.", "A Bader charge is not an oxidation state: in a salt it's usually smaller, and in an alloy it also counts how the atoms share the space.", "Our own script averages the atoms' charges, and gives any maximum of the density on a bond between two like atoms of a non-metal or metalloid to those atoms.", "Electrons between the atoms, as in an electride, count as an atom's unless the density has a maximum there."], "caution": "The crystal's structure or ground state is in some doubt; see the notes after the results.", "structure": {"cell": {"a": 6.794, "b": 5.754, "c": 4.95, "beta": 90.08}, "sites": [["Ni", "4e", 0.1156, 0.2061, 0.4952], ["Ni", "4e", 0.3637, 0.7122, 0.007], ["Si", "4e", 0.3793, 0.0913, 0.1992], ["P", "4e", 0.1295, 0.5727, 0.3053]], "relaxed_in": "r²SCAN", "starting_structure": "a calculated one from the Alexandria database"}, "values": {"mean_charges_e": {"Ni": -0.1, "Si": 0.5, "P": -0.3}, "charges_of_unlike_sites_e": {"Ni1": 0.03, "Ni2": -0.23}, "mean_basin_volumes_Å3": {"Ni": 10.9, "Si": 12.4, "P": 14.2}}, "ground_state": {"method": "r²SCAN", "program": "our DFT code", "energy_above_hull_meV_per_atom": 47, "magnetic_order": "none"}, "notes_on_the_results": {"notes": ["The remaining notes are on the crystal's structure and ground state.", "Another structure of this formula, one from the Materials Project in space group Pbca, lies 23 meV per atom below the crystal."]}, "run_times": {"this_property": ["Our DFT code, r²SCAN single point with Bader charges (16 atoms, 420 k-points): 45 s on 16 vCPUs (Intel Xeon)."]}}